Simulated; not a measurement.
{"formula": "BaLaSe2", "space_group": "R-3m", "property": "electric field gradients and quadrupole couplings", "method": {"name": "r²SCAN+rVV10", "program": "dft", "known_error": "In our tests on 74 crystals, 83 quadrupole couplings of various elements lay typically 10% from the measured ones, and within 25% four times in five, though small ones can be far off."}, "notes": ["The gradients are for atoms at rest. Vzz is the tensor's principal value of largest size. A coupling is the size of eQVzz/h, for the isotope's tabulated quadrupole moment Q (Stone, IAEA, INDC(NDS)-0833, 2021)."], "caution": "Some of these results are doubtful; see the notes after them.", "values": {"sites": {"Ba": {"Vzz_1e21_V_per_m2": -3.57, "asymmetry": 0.0, "isotope": "137Ba", "quadrupole_coupling_size_MHz": 20.4, "highest_NQR_line_MHz": 10.2}, "La": {"Vzz_1e21_V_per_m2": 1.69, "asymmetry": 0.0, "Vzz_axis": "along c", "isotope": "139La", "quadrupole_coupling_size_MHz": 8.42, "highest_NQR_line_MHz": 1.8}, "Se": {"Vzz_1e21_V_per_m2": -0.16, "asymmetry": 0.0}}}, "structure": {"cell": {"a": 4.424, "c": 22.251}, "sites": [["Ba", "3a", 0, 0, 0], ["La", "3b", 0, 0, 0.5], ["Se", "6c", 0, 0, 0.2428]], "relaxed_in": "r²SCAN+rVV10", "starting_structure": "a calculated one from the Alexandria database"}, "ground_state": {"method": "r²SCAN+rVV10", "program": "dft", "energy_above_hull_meV_per_atom": 28, "magnetic_order": "none"}, "notes_on_the_results": {"notes": ["At Ba and Se, a coarser mesh of k-points may change the gradient by up to a quarter, or by 0.04 × 10²¹ V/m² where it is small."]}, "run_times": {"this_property": ["r²SCAN+rVV10 single point with electric field gradients, 2 runs (4 atoms): 11 s (4,000 k-points) and 20 s (8,788 k-points) on 16 vCPUs (AMD EPYC)."]}}